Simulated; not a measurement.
{"material": "amorphous B₆₉Si₂₂Ge₉ oxide", "family": "silicate glasses and oxynitrides", "design": {"base": "B", "second": "Si", "second_percent": 22, "third": "Ge", "third_percent": 9, "fourth": null, "fourth_percent": 0, "nitrogen": 0}, "nominal_atomic_percent": {"B": 25.99, "Ge": 3.39, "O": 62.34, "Si": 8.29}, "method": "One cell of this glass, which learned potentials quenched from the melt and DFT then relaxed. One cell's values scatter about the glass's. Springs kept the hot anions from pairing. So fast a quench leaves more disorder than a real glass has, and the composition may really crystallise or unmix. VASP then calculated the cells in r²SCAN+rVV10 at one k-point, without spin. A cell counts as relaxed if no force is over 0.15 eV/Å. A learned potential proposes how the ions follow a strain or a field, and directions in which it slides are pinned. That can leave one cell's modulus a fifth too high. The moduli are Voigt's averages, an upper bound. Neighbours are counted within 1.32 times the cation's usual distance to its three nearest anions, and their means are over the cations. The mean bond length averages each kind of bond's median. The formation energy is from the elements' crystals and molecules, whose runs had their own cutoff and k-meshes, with no correction. The electrons' responses are plain r²SCAN's. The spectrum is of independent electrons on a finer mesh, with the empty bands raised by HSE06's shift. Tauc's line is fitted where α is 30,000 to 200,000 per cm, and no gap is given where it ends well below the cells' lowest transitions. The index is at 633 nm, from ε∞ in a finite field, with that spectrum's dispersion.", "check_against_measurements": {"summary": "Against measurements on dense films and bulk glasses of oxides and oxynitrides, this method's mean error, and its root-mean-square error in a change, were: density 1% low and 5% (45 cases); Young's modulus 18% low and 21% (29 cases); index 1% high and 3% (34 cases); dielectric constant κ 3% low and 37% (76 cases); Tauc gap 13% low and 23% (31 cases, and 1 with no value). Over amorphous materials of all sorts, they were 1% high and 2% for 50 bond lengths, and 1% high and 13% for 53 coordination numbers. No formation energy or thermal conductivity was compared.", "properties": {"density": {"bar": "met", "least_change_taken_as_resolved": "12%"}, "Young's modulus": {"bar": "missed, with an error in a change of 21% (23% among films), against a bar of 11% and 64% for predicting no change", "least_change_taken_as_resolved": "26%"}, "refractive index": {"bar": "missed, with an error in a change of 4.1% among films, against a bar of 3.5% and 19% for predicting no change", "least_change_taken_as_resolved": "7%"}, "dielectric constant κ": {"bar": "missed, with an error in a change of 37% (45% among films), against a bar of 15% and 90% for predicting no change", "least_change_taken_as_resolved": "57%"}, "Tauc gap": {"bar": "missed, with an error in a change of 23%, against a bar of 9% and 39% for predicting no change", "least_change_taken_as_resolved": "26%"}, "mean bond length": {"bar": "missed, with an error in a change of 2.7% among films, against a bar of 2% and 22% for predicting no change", "least_change_taken_as_resolved": "4%"}, "mean coordination number": {"bar": "missed, with an error in a change of 13% (15% among films), against a bar of 10% and 69% for predicting no change", "least_change_taken_as_resolved": "17%"}}}, "atoms_in_the_cell": {"B": 26, "Ge": 3, "O": 63, "Si": 9}, "density_g_per_cm3": 1.941, "youngs_modulus_gpa": 30.246, "mean_coordination": 3.368, "mean_bond_length_angstrom": 1.482, "formation_energy_ev_per_atom": -2.533, "bulk_modulus_gpa": 23.155, "shear_modulus_gpa": 11.794, "failures": [], "structure_from_the_learned_potential": {"cubic_cell_side_angstrom": 11.44, "positions_angstrom": {"B": [[0.681, 4.419, 4.159], [9.494, 0.564, 5.279], [10.175, 2.872, 10.843], [3.68, 3.319, 11.252], [10.088, 9.256, 8.284], [3.23, 1.316, 5.455], [7.882, 0.013, 1.146], [5.515, 1.439, 4.531], [8.222, 8.549, 3.298], [10.747, 1.527, 7.048], [3.679, 3.023, 1.594], [2.72, 3.112, 3.831], [4.089, 7.809, 0.611], [5.858, 10.089, 6.785], [7.058, 1.681, 2.735], [8.848, 4.153, 1.093], [7.692, 10.235, 5.014], [6.682, 5.234, 0.44], [5.072, 6.375, 10.221], [11.421, 10.574, 0.229], [7.582, 10.087, 11.354], [0.367, 2.574, 9.032], [1.564, 6.619, 10.036], [1.165, 9.456, 4.356], [7.763, 4.052, 3.218], [10.631, 2.617, 4.95]], "Ge": [[4.868, 5.606, 7.443], [2.964, 10.3, 6.305], [9.756, 0.321, 9.851]], "O": [[5.025, 6.546, 8.872], [1.148, 6.86, 11.306], [4.793, 4.794, 4.605], [6.818, 10.641, 5.971], [11.053, 2.602, 6.265], [2.935, 8.336, 1.089], [3.449, 4.578, 7.594], [0.437, 5.608, 4.754], [7.466, 9.099, 4.301], [9.547, 8.783, 3.186], [9.959, 3.618, 0.538], [2.661, 0.588, 6.459], [0.985, 9.667, 11.387], [10.996, 8.394, 7.715], [7.321, 9.342, 10.296], [9.28, 1.985, 10.358], [4.656, 6.838, 6.226], [11.387, 3.094, 10.203], [10.501, 10.248, 9.103], [4.358, 0.815, 4.859], [6.041, 5.571, 10.724], [8.745, 9.009, 8.038], [2.826, 6.65, 4.389], [8.211, 0.039, 8.902], [10.064, 0.456, 6.533], [7.798, 4.48, 0.274], [11.052, 1.552, 8.393], [7.026, 10.342, 1.169], [11.2, 0.263, 10.957], [6.268, 0.9, 3.515], [8.773, 11.01, 4.726], [2.836, 3.825, 0.816], [1.939, 9.559, 7.471], [4.611, 9.815, 6.35], [1.89, 4.144, 3.572], [6.946, 3.026, 2.787], [5.312, 7.164, 3.663], [0.401, 8.126, 1.975], [5.277, 8.082, 1.225], [4.086, 7.008, 10.936], [8.804, 4.448, 2.447], [3.652, 3.481, 9.931], [6.195, 9.85, 8.079], [6.198, 4.626, 6.825], [5.93, 2.511, 5.272], [11.135, 3.482, 4.064], [0.343, 10.222, 3.588], [2.607, 2.448, 5.022], [2.399, 9.896, 4.708], [7.956, 1.125, 1.849], [10.581, 10.324, 1.31], [1.81, 5.355, 9.604], [9.707, 1.692, 4.526], [7.618, 7.702, 2.423], [8.569, 11.117, 11.386], [1.507, 3.008, 8.438], [3.644, 2.697, 2.895], [1.557, 6.978, 6.74], [6.237, 5.659, 1.672], [1.665, 7.695, 9.213], [4.56, 2.554, 0.605], [0.692, 8.214, 4.679], [7.472, 4.578, 4.457]], "Si": [[6.127, 4.11, 5.276], [10.898, 9.328, 2.538], [2.574, 4.148, 8.888], [1.359, 8.252, 0.674], [1.407, 6.843, 5.138], [4.379, 6.381, 4.696], [6.102, 7.175, 2.267], [1.16, 8.176, 7.774], [7.653, 9.97, 8.767]]}}, "structure_relaxed_by_dft": {"cubic_cell_side_angstrom": 11.461, "positions_angstrom": {"B": [[0.783, 4.356, 4.184], [9.479, 0.605, 5.263], [10.109, 2.86, 10.939], [3.76, 3.382, 11.258], [10.121, 9.32, 8.228], [3.233, 1.235, 5.358], [7.977, 11.371, 1.11], [5.488, 1.341, 4.437], [8.223, 8.702, 3.1], [10.698, 1.567, 7.055], [3.821, 3.102, 1.583], [2.822, 3.116, 3.796], [4.065, 7.837, 0.617], [5.859, 10.083, 6.756], [7.138, 1.583, 2.705], [8.827, 4.183, 1.166], [7.715, 10.255, 4.967], [6.631, 5.208, 0.527], [5.022, 6.341, 10.283], [0.194, 10.812, 0.189], [7.668, 10.029, 11.319], [0.249, 2.625, 9.076], [1.498, 6.626, 10.138], [1.012, 9.331, 4.496], [7.774, 3.993, 3.273], [10.686, 2.615, 4.927]], "Ge": [[4.819, 5.538, 7.486], [2.949, 10.262, 6.347], [9.811, 0.32, 9.867]], "O": [[5.05, 6.448, 8.925], [1.098, 6.94, 11.407], [4.766, 4.777, 4.622], [6.815, 10.601, 5.917], [11.078, 2.606, 6.257], [2.926, 8.414, 1.079], [3.323, 4.626, 7.637], [0.551, 5.47, 4.915], [7.572, 9.116, 4.233], [9.399, 9.225, 2.659], [9.913, 3.596, 0.622], [2.657, 0.534, 6.38], [1.008, 9.744, 11.307], [11.042, 8.469, 7.656], [7.393, 9.313, 10.244], [9.246, 1.904, 10.525], [4.695, 6.794, 6.28], [11.259, 3.17, 10.221], [10.534, 10.286, 9.082], [4.326, 0.697, 4.72], [5.91, 5.494, 10.865], [8.779, 9.104, 7.943], [2.852, 6.668, 4.427], [8.217, 0.044, 8.984], [10.005, 0.501, 6.541], [7.785, 4.521, 0.332], [10.94, 1.615, 8.417], [6.997, 10.37, 1.029], [11.367, 0.375, 10.813], [6.306, 0.812, 3.46], [8.758, 11.085, 4.7], [2.935, 3.883, 0.824], [2.016, 9.585, 7.63], [4.607, 9.805, 6.327], [1.983, 4.143, 3.548], [7.049, 2.929, 2.767], [5.361, 7.173, 3.737], [0.377, 8.402, 1.971], [5.249, 8.033, 1.268], [4.057, 7.075, 10.932], [8.783, 4.495, 2.52], [3.633, 3.486, 9.935], [6.214, 9.892, 8.058], [6.084, 4.47, 6.869], [5.842, 2.421, 5.205], [11.258, 3.424, 4.031], [0.148, 10.207, 3.893], [2.663, 2.41, 4.961], [2.278, 9.698, 4.845], [8.053, 1.008, 1.836], [11.078, 10.85, 1.449], [1.775, 5.349, 9.757], [9.722, 1.727, 4.506], [7.617, 7.733, 2.357], [8.799, 10.916, 0.016], [1.416, 3.033, 8.515], [3.786, 2.739, 2.875], [1.626, 7.055, 6.773], [6.218, 5.626, 1.776], [1.56, 7.666, 9.27], [4.712, 2.68, 0.575], [0.57, 8.05, 4.648], [7.428, 4.465, 4.519]], "Si": [[6.055, 4.014, 5.299], [10.939, 9.651, 2.513], [2.498, 4.165, 8.957], [1.348, 8.376, 0.671], [1.431, 6.795, 5.194], [4.401, 6.377, 4.74], [6.104, 7.163, 2.315], [1.175, 8.213, 7.826], [7.677, 10.001, 8.74]]}}, "run_times": ["melt and quench on the learned potential PET-MAD-S 1.6 (with VASP's single points, to correct its pressure), 6 runs (98 to 101 atoms): 6,096 to 7,415 s each on 4 vCPUs (AMD EPYC).", "r²SCAN+rVV10 relaxation in VASP, 6 runs (98 to 101 atoms): 652 to 3,924 s each on 16 vCPUs (AMD EPYC, Intel Xeon).", "r²SCAN response to a field in VASP, 4 runs (98 to 101 atoms): 742 to 968 s each on 16 vCPUs (Intel Xeon).", "r²SCAN response to a field in VASP (again, by damped steps, as the Born charges had missed their sum rule), 3 runs (98 to 101 atoms): 1,365 to 2,674 s each on 16 vCPUs (AMD EPYC, Intel Xeon).", "r²SCAN+rVV10 force constants in VASP, 4 runs (98 to 101 atoms): 1,196 to 1,586 s each on 16 vCPUs (AMD EPYC).", "r²SCAN+rVV10 elastic constants in VASP, 6 runs (98 to 101 atoms): 1,337 to 2,580 s each on 16 vCPUs (AMD EPYC, Intel Xeon).", "HSE06 levels in VASP, 4 runs (98 to 101 atoms): 111 to 211 s each on 16 vCPUs (AMD EPYC, Intel Xeon).", "r²SCAN optical spectrum in VASP, 4 runs (98 to 101 atoms): 444 to 508 s each on 16 vCPUs (AMD EPYC, Intel Xeon)."]}